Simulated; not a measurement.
{"formula": "In4GaBr5", "space_group": "I4/m", "property": "band gap", "method": {"name": "HSE06, without phonons or spin–orbit coupling, but for the values that name the coupling", "program": "dft", "known_error": "In our tests on 31 oxides and halides of Zn, Cd, Ga, In, Ge, Sn or Sb, HSE06's gap was nearly always narrower than the measured one, by 0.55 eV on average."}, "notes": ["Coordinates of k are in the reciprocal axes of the conventional cell."], "values": {"band_gap_eV": 1.87, "gap_type": "direct", "valence_top_at": "zone-boundary point k = (0.5, 0, 0.5)", "conduction_bottom_at": "zone-boundary point k = (0.5, 0, 0.5)", "least_direct_gap_eV": 1.87, "band_gap_with_spin_orbit_eV": 1.84}, "structure": {"cell": {"a": 10.279, "c": 6.372}, "sites": [["In", "8h", 0.1912, 0.4091, 0], ["Ga", "2a", 0, 0, 0], ["Br", "2b", 0, 0, 0.5], ["Br", "8h", 0.1211, 0.7311, 0]], "relaxed_in": "r²SCAN+rVV10", "starting_structure": "a calculated one from the Alexandria database"}, "ground_state": {"method": "r²SCAN+rVV10", "program": "dft", "energy_above_hull_meV_per_atom": 100, "band_gap_eV": 1.51, "magnetic_order": "none"}, "notes_on_the_results": {"notes": ["The gap with spin–orbit coupling is HSE06's, less the 0.03 eV that the coupling takes from the gap in r²SCAN on this structure.", "The remaining notes are on the crystal's structure and ground state.", "The crystal's relaxation began in space group I4 with 10 atoms in the primitive cell, and ended within 0.03 Å of the higher symmetry of space group I4/m."]}, "run_times": {"this_property": ["HSE06 single point with band energies (10 atoms, 45 k-points, bands at 2 k-points): 35 s on 16 vCPUs (Intel Xeon).", "r²SCAN single point, 2 runs (10 atoms): 11 s (32 k-points) and 29 s (108 k-points) on 4 vCPUs (Intel Xeon).", "r²SCAN single point with band energies, 2 runs (10 atoms, 32 k-points): 31 s (bands at 24 k-points) and 35 s (bands at 38 k-points) on 4 vCPUs (Intel Xeon).", "r²SCAN+SOC single point with band energies (10 atoms, 32 k-points, with a search for the band edges over many further k-points): 18 s on 16 vCPUs (Intel Xeon).", "Together these used 21 vCPU-minutes.", "Of these, the runs added for a study of the band edges with spin–orbit coupling (methods run: r²SCAN, r²SCAN+SOC) used 12 vCPU-minutes.", "A calculation may also rest on runs that weren't added for it."]}}